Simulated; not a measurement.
{"material": "amorphous C₄₃B₃₈Si₁₉ at 2.527 g/cm³", "nominal_atomic_percent": {"B": 38.0, "C": 43.0, "Si": 19.0}, "how_its_cells_were_made": "Learned potentials (NEPs) cooled 6 melts of about 100 atoms (starting temperature 3200 to 3600 K) at 7 to 30 K/ps, at the stated density. Of several coolings of each, the amorphous one of lowest energy was annealed by the learned potential PET-MAD. The amorphous ones were 6 from the NEP fitted to PBEsol. VASP, in r²SCAN+rVV10 without spin, then relaxed each glass's atoms at 0 K. Springs hindered gas molecules from forming while it was hot. The density is an input. So fast a quench leaves far more dangling bonds than a real film has, and the composition may really crystallise or unmix.", "cell": "Number 5 of 6. One cell's values scatter about the glass's.", "atoms_in_the_cell": {"B": 38, "C": 43, "Si": 19}, "structure": {"method": "A learned potential's quench, last relaxed in r²SCAN+rVV10 by our DFT code.", "cubic_cell_side_angstrom": 9.865, "positions_angstrom": {"B": [[9.85, 2.05, 0.93], [0.55, 8.46, 5.12], [4.51, 1.36, 3.3], [1.84, 6.35, 5.28], [0.07, 0.23, 4.32], [5.51, 0.2, 6.63], [5.29, 4.0, 8.06], [3.52, 2.79, 7.89], [3.29, 0.23, 8.01], [9.14, 1.95, 8.66], [9.61, 3.6, 8.15], [2.44, 6.72, 0.28], [5.99, 8.81, 8.88], [9.77, 5.92, 3.46], [7.11, 4.71, 6.61], [4.97, 6.99, 0.76], [5.04, 2.77, 6.04], [7.9, 8.61, 4.61], [5.09, 2.83, 2.65], [2.92, 5.32, 7.75], [5.23, 8.68, 3.94], [1.36, 2.55, 1.51], [5.65, 4.29, 3.42], [9.15, 9.28, 2.64], [5.94, 6.9, 3.46], [9.86, 1.84, 6.37], [8.16, 4.4, 4.81], [0.46, 4.3, 5.38], [9.83, 8.19, 0.23], [2.6, 9.18, 0.09], [4.16, 7.06, 8.17], [1.73, 4.66, 3.1], [2.57, 3.83, 5.58], [7.83, 0.3, 0.55], [1.12, 7.43, 2.61], [7.86, 4.65, 2.17], [6.62, 2.87, 3.29], [8.72, 6.57, 5.9]], "C": [[3.66, 6.21, 1.18], [2.61, 5.24, 6.14], [8.43, 0.08, 3.88], [6.55, 9.06, 7.4], [8.95, 5.78, 2.12], [3.76, 8.1, 3.87], [3.75, 4.23, 8.55], [3.4, 2.69, 6.28], [7.59, 6.16, 6.97], [0.87, 1.04, 5.33], [3.9, 9.76, 6.56], [8.17, 3.61, 6.19], [9.34, 5.48, 4.88], [1.62, 6.21, 3.59], [5.6, 4.21, 6.5], [5.11, 7.61, 9.24], [1.73, 4.16, 1.57], [6.04, 1.5, 5.99], [4.59, 7.0, 6.66], [8.61, 1.69, 0.29], [3.37, 9.59, 1.3], [3.06, 1.12, 3.78], [6.04, 7.37, 1.89], [9.26, 4.73, 9.2], [4.97, 5.62, 3.87], [6.29, 0.18, 0.17], [1.56, 3.72, 4.34], [7.28, 4.25, 3.54], [4.42, 2.81, 1.2], [9.76, 3.45, 6.58], [8.93, 1.09, 7.39], [2.14, 9.32, 8.62], [8.96, 8.13, 5.66], [1.11, 7.28, 0.98], [8.77, 8.95, 1.15], [2.57, 6.58, 8.57], [6.52, 7.87, 4.57], [5.52, 0.18, 3.3], [6.48, 3.11, 8.74], [9.51, 7.94, 8.52], [1.65, 7.76, 5.95], [3.71, 1.52, 8.77], [0.75, 8.81, 3.38]], "Si": [[2.68, 9.36, 3.03], [3.5, 4.37, 0.62], [3.02, 1.59, 0.73], [2.84, 1.1, 5.6], [8.48, 9.12, 7.32], [1.52, 2.08, 3.55], [6.86, 1.12, 4.13], [0.4, 5.35, 0.83], [3.52, 6.43, 3.02], [7.34, 2.23, 7.08], [1.41, 7.83, 7.83], [6.32, 7.5, 6.44], [7.83, 3.63, 0.2], [7.79, 7.18, 1.18], [8.42, 6.4, 8.68], [5.36, 9.26, 1.58], [4.48, 5.45, 5.71], [3.48, 8.16, 5.77], [5.39, 1.87, 9.66]]}}, "density": {"method": "It's an input.", "g_per_cm3": 2.53}, "pressure": {"method": "The static pressure at that density, in r²SCAN+rVV10 by our DFT code.", "known_error": "It was within 1.5 GPa of VASP's in 19 films. It depends on the quench, and isn't a prediction of a deposited film's stress.", "gpa": -4.3}, "thermal_conductivity": {"method": "Calculated by the harmonic theory of Allen and Feldman, in r²SCAN+rVV10 without spin, by our plane-wave PAW DFT code. That relaxed the cell's atoms again at its volume, to 0.003 eV/Å, and found its force constants by perturbation theory, at 500 eV and the k-point (¼, ¼, ¼). They were interpolated to 4×4×4 wavevectors. The long-ranged forces of the Born charges are left out in this cell, where the filled and empty levels at that k-point, which may be a defect's, lie within 0.5 eV, and the levels there are smeared by 0.05 eV. A mode's diffusivity sums its couplings to the others by the heat flux, and we gave that sum's delta function a Gaussian's standard deviation of 2.1 meV, which is four spacings of the lower half of the modes. The modes have Bose–Einstein statistics, and the structure is frozen at every temperature. Anharmonicity, the long free paths of sound waves, any electrons' heat and a film's interfaces are left out.", "known_error": "It failed its check, and can read far too low. For 17 films of silicon nitride, silicon and carbon at room temperature, it gave a median 0.7 of the measured value, and 0.4 to 1.0 for eight in ten. It told them apart no better than one constant does. Hydrogenated silicon came out at a third of the measured value, and a bulk diamond-like carbon at under a tenth. Three carbon films read 0.8 to 1.5 at room temperature, and 0.4 to 0.9 at 100 K.", "cautions": ["Some of these results are doubtful; see the notes after them."], "at_300_k_w_per_m_k": 1.41, "along_x_y_and_z_at_300_k_w_per_m_k": [1.23, 1.49, 1.51], "by_temperature_w_per_m_k": {"100 K": 0.471, "150 K": 0.793, "200 K": 1.06, "250 K": 1.26, "300 K": 1.41, "400 K": 1.62, "500 K": 1.74, "600 K": 1.82}, "notes_on_the_results": {"cautions": ["In this cell, halving or doubling the Gaussian changes the value at 100 K by 27%."]}}, "run_times": ["r²SCAN+rVV10 relaxation, perturbation theory and Allen–Feldman sums in our DFT code (100 atoms): 338 s on 16 vCPUs (AMD EPYC)."]}